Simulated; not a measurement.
{"formula": "Mo2P3", "space_group": "P-6m2", "property": "plasma frequency and Fermi velocity", "method": {"name": "r²SCAN", "program": "The DFT code and BoltzTraP2 26.3.1", "known_error": "In our tests on 28 metals, its plasma frequencies missed the measured ones by 13% in the median and were mostly too high, most of all in the magnets Fe and FeSn, at 1.7 and 2.6 times the measured."}, "notes": ["BoltzTraP2 interpolated the bands from 1323 irreducible k-points. The sums over the Fermi surface are at 300 K, without spin–orbit coupling. The plasma frequency is Drude's, unscreened. All electrons are taken to have one mean free path λ, which isn't calculated. Correlations that make electrons heavier are left out."], "caution": "The crystal's structure or ground state is in some doubt; see the notes after the results.", "values": {"plasma_frequency_eV": 2.72, "rms_fermi_velocity_1e5_m_per_s": 4.81, "resistivity_times_mean_free_path_1e-16_ohm_m2": 34.3, "lowest_plasma_frequency_eV": 0.75, "highest_plasma_frequency_eV": 3.29, "resistivity_times_mean_free_path_along_best_axis_1e-16_ohm_m2": 24.1, "resistivity_times_mean_free_path_along_worst_axis_1e-16_ohm_m2": 228}, "structure": {"cell": {"a": 3.313, "c": 8.195}, "sites": [["Mo", "2g", 0, 0, 0.1901], ["P", "1c", "1/3", "2/3", 0], ["P", "2h", "1/3", "2/3", 0.3675]], "relaxed_in": "r²SCAN", "starting_structure": "a calculated one from the Open Quantum Materials Database"}, "ground_state": {"method": "r²SCAN", "program": "dft", "energy_above_hull_meV_per_atom": 10, "magnetic_order": "none"}, "notes_on_the_results": {"notes": ["The plasma frequency is 3.29 eV in the ab plane and 0.75 along c, with a root mean square of 2.72. On their own k-mesh, these sums have 0.19 states per eV and atom at the Fermi level.", "The resistivity times λ is 24.1 × 10⁻¹⁶ Ω m² in the ab plane and 228 along c, with a harmonic mean of 34.3.", "The remaining notes are on the crystal's structure and ground state.", "Learned potentials relaxed some other structures of this formula and put them higher, and DFT didn't calculate them, so one may still be lower."]}, "run_times": {"this_property": ["r²SCAN single point with band energies, 6 runs (5 atoms, 720 k-points): from 9 s (bands at 96 k-points) to 15 s (bands at 320 k-points) on 4 vCPUs (AMD EPYC), summing to 79 s.", "r²SCAN single point with band energies (5 atoms, 720 k-points, bands at 1,323 k-points): 9 s on 16 vCPUs (AMD EPYC).", "BoltzTraP2, band interpolation and Boltzmann transport, 4 runs (5 atoms): from 4 s (3 bands, 96 irreducible k-points) to 25 s (4 bands, 1,323 irreducible k-points) on 4 vCPUs (AMD EPYC), summing to 43 s.", "Together these used 11 vCPU-minutes."]}}